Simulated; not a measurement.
{"formula": "ZrTiFe2", "space_group": "P4/mmm", "property": "plasma frequency and Fermi velocity", "method": {"name": "r²SCAN", "program": "The DFT code and BoltzTraP2 26.3.1", "known_error": "In our tests on 28 metals, its plasma frequencies missed the measured ones by 13% in the median and were mostly too high, most of all in the magnets Fe and FeSn, at 1.7 and 2.6 times the measured."}, "notes": ["BoltzTraP2 interpolated the bands from 288 irreducible k-points. The sums over the Fermi surface are at 300 K, without spin–orbit coupling. The plasma frequency is Drude's, unscreened. All electrons are taken to have one mean free path λ, which isn't calculated. Correlations that make electrons heavier are left out.", "These are the figures of the magnetic order that is given, and can change much with that order.", "The remaining notes are on the crystal's structure and ground state.", "r²SCAN puts the magnetic metals Cr, Fe and Co too low in energy beside many of their compounds, so one that has been made can seem unstable, most of all where that element is among its competing phases.", "r²SCAN can give a metal moments that are too large, or that the real one lacks, and can choose the wrong order."], "structure": {"cell": {"a": 3.116, "c": 6.255}, "sites": [["Zr", "1a", 0, 0, 0], ["Ti", "1b", 0, 0, 0.5], ["Fe", "2h", 0.5, 0.5, 0.2686]], "relaxed_in": "r²SCAN", "starting_structure": "a calculated one from the Alexandria database"}, "values": {"plasma_frequency_eV": 5.45, "rms_fermi_velocity_1e5_m_per_s": 4.66, "resistivity_times_mean_free_path_1e-16_ohm_m2": 8.72, "lowest_plasma_frequency_eV": 5.39, "highest_plasma_frequency_eV": 5.47, "resistivity_times_mean_free_path_along_best_axis_1e-16_ohm_m2": 8.55, "resistivity_times_mean_free_path_along_worst_axis_1e-16_ohm_m2": 9.08, "spin_polarisation_of_current_percent": 23}, "ground_state": {"method": "r²SCAN", "program": "dft", "energy_above_hull_meV_per_atom": 106, "magnetic_order": "ferrimagnetic"}, "notes_on_the_results": {"notes": ["The plasma frequency is 5.47 eV in the ab plane and 5.39 along c, with a root mean square of 5.45.", "The resistivity times λ is 8.55 × 10⁻¹⁶ Ω m² in the ab plane and 9.08 along c, with a harmonic mean of 8.72.", "The mean plasma frequency is 4.27 eV for the majority spin and 3.38 eV for the minority spin, which add in squares. In these sums the two spins have 0.28 and 0.52 states per eV and atom, with root-mean-square velocities of 6.20 and 3.57 × 10⁵ m/s. With one relaxation time, the current's spin polarisation is 23%, in favour of the majority spin."]}, "run_times": {"this_property": ["r²SCAN single point with band energies, 3 runs (4 atoms, 3,388 k-points, spin-polarised): from 10 s (bands at 126 k-points) to 13 s (bands at 320 k-points) on 16 vCPUs (AMD EPYC), summing to 34 s.", "BoltzTraP2, band interpolation and Boltzmann transport, 2 runs (4 atoms, 11 bands): 11 s (288 irreducible k-points) and 12 s (126 irreducible k-points) on 4 vCPUs (AMD EPYC).", "Together these used 11 vCPU-minutes."]}}